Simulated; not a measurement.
{"formula": "PtBi2Se", "space_group": "R-3m", "property": "orbital make-up of the electronic states", "method": {"name": "r²SCAN+rVV10, with Löwdin's projections of the states", "program": "our DFT code", "known_error": "In our tests on 61 crystals, our DFT code and VASP agreed within 0.05 eV on a centre and 1 point on a share nine times in ten, but another choice of orbitals often changes a share by 10 to 60% of itself, and typically moves a centre by 0.1 eV, or by 0.3 for an early metal's d and 0.7 for a metal's p."}, "notes": ["Our DFT code projects the states on free atoms' orbitals, made orthogonal by Löwdin's method, and our own script averages over energy, so counts and shares are approximate.", "A shell's centre is the mean energy of the middle 80% of its filled states, over all its element's atoms, and its marks are the means around their 10% and 90% points. Its count includes its share of the bonds, so a formally empty shell has one too.", "Energies are from the Fermi level, and states are counted down to −12 eV, or −17 for Bi 6s, Bi 6p and Se 4p. A shell may have gaps between its marks, so its centre is a mean and needn't be a level. Weight in a distant band can pull a mark far out, and the centre too.", "Densities of states are of both spins, and are converged to about 5%, except beside narrow peaks and in dips. Those at the Fermi level are averaged over about 0.1 eV, so beside a steep edge they take in its tail.", "The rest of the states lies in shells that aren't named, such as most elements' outer s, or in no orbital, as between the atoms. Most metals' empty p shells aren't projected on, so their neighbours' counts and shares take in part of that weight.", "These states are calculated without spin–orbit coupling, which would split Bi 6p, Pt 5d and Se 4p."], "structure": {"cell": {"a": 3.962, "c": 21.986}, "sites": [["Pt", "3a", 0, 0, 0], ["Bi", "6c", 0, 0, 0.2592], ["Se", "3b", 0, 0, 0.5]], "relaxed_in": "r²SCAN+rVV10", "starting_structure": "a calculated one from the Alexandria database"}, "values": {"filled_shells": {"Pt 5d": {"electrons_per_atom": 9.1, "centre_eV": -3.35, "lower_mark_eV": -4.8, "upper_mark_eV": -2.1}, "Bi 6s": {"electrons_per_atom": 1.9, "centre_eV": -10.9, "lower_mark_eV": -12.8, "upper_mark_eV": -4.5}, "Bi 6p": {"electrons_per_atom": 2.8, "centre_eV": -3.64, "lower_mark_eV": -7.4, "upper_mark_eV": -0.6}, "Se 4p": {"electrons_per_atom": 4.4, "centre_eV": -2.98, "lower_mark_eV": -6.0, "upper_mark_eV": -1.1}}, "states_at_the_fermi_level_per_eV_per_atom": 0.42, "mean_states_per_eV_per_atom_in_ranges_from_the_fermi_level": {"−1.5 to 0 eV": 0.41, "−0.3 to 0 eV": 0.45, "0 to 0.3 eV": 0.45, "0 to 1.5 eV": 0.5}, "shares_at_the_fermi_level_percent": {"Bi 6p": 59, "Se 4p": 19, "Pt 5d": 11, "Bi 6s": 3, "the rest": 8}, "states_at_the_fermi_level_per_eV_per_atom_of_its_element": {"Pt 5d": 0.19, "Bi 6s": 0.026, "Bi 6p": 0.5, "Se 4p": 0.32}}, "ground_state": {"method": "r²SCAN+rVV10", "program": "our DFT code", "energy_above_hull_meV_per_atom": 98, "magnetic_order": "none"}, "notes_on_the_results": {"notes": ["Within 1.5 eV of the Fermi level the density of states, per eV and atom and averaged over about 0.1 eV, is highest (0.64) at +1.20 eV. Within 1.5 eV of the Fermi level it is lowest (0.34) at −0.80 eV."]}, "run_times": {"this_property": ["Our DFT code, r²SCAN+rVV10 single point with density of states (4 atoms, 11×11×11 k-mesh, 19×19×19 k-mesh for the density of states): 12 s on 16 vCPUs (AMD EPYC)."]}}